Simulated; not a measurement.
{"formula": "MgAl2O4", "space_group": "P3m1", "property": "large polarons", "method": {"name": "r²SCAN, by Fröhlich's model and Feynman's solution of it, from the band masses, the Born charges and the vibrations at Γ", "program": "dft", "known_error": "In our tests on six simple semiconductors and halides, the electrons' coupling lay within 20% of the value that follows from measurements in five (listed by Devreese, arXiv:cond-mat/0004497) and was half of it in CuCl (whose measured phonon we took from memory), and holes, edges of d or f bands and compounds of Pb, Bi or Po weren't tested."}, "notes": ["Masses are in electron masses, at the polar phonons' energy from each band edge, and α is the Fröhlich coupling. The model leaves out short-range forces, which can trap a carrier whatever its α.", "Here k is in the reciprocal vectors of the cell that is given.", "The remaining notes are on the crystal's structure and ground state.", "The gap in r²SCAN is typically 20 to 30% too narrow, by our tests."], "caution": "Some of these results are doubtful; see the notes after them.", "values": {"electron_frohlich_coupling": 1.68, "electron_polaron_binding_meV": 170, "electron_polaron_mass_m_e": 0.57, "hole_frohlich_coupling": 11.9, "hole_polaron_binding_meV": null, "hole_polaron_mass_m_e": null, "mean_longitudinal_polar_phonon_meV": 99}, "structure": {"cell": {"a": 5.713, "c": 14.005}, "sites": [["Mg", "1a", 0, 0, 0], ["Mg", "1a", 0, 0, 0.2491], ["Mg", "1a", 0, 0, 0.6223], ["Mg", "1b", "1/3", "2/3", 0.3379], ["Mg", "1b", "1/3", "2/3", 0.58], ["Mg", "1c", "2/3", "1/3", 0.9178], ["Al", "1b", "1/3", "2/3", 0.9611], ["Al", "1c", "2/3", "1/3", 0.2931], ["Al", "1c", "2/3", "1/3", 0.6696], ["Al", "3d", 0.1689, 0.8311, 0.7933], ["Al", "3d", 0.5002, 0.4998, 0.1267], ["Al", "3d", 0.8361, 0.1639, 0.458], ["O", "1a", 0, 0, 0.3857], ["O", "1a", 0, 0, 0.8584], ["O", "1b", "1/3", "2/3", 0.1967], ["O", "1b", "1/3", "2/3", 0.7219], ["O", "1c", "2/3", "1/3", 0.0558], ["O", "1c", "2/3", "1/3", 0.5405], ["O", "3d", 0.1539, 0.8461, 0.5301], ["O", "3d", 0.1845, 0.8155, 0.0472], ["O", "3d", 0.481, 0.519, 0.8726], ["O", "3d", 0.5206, 0.4794, 0.3808], ["O", "3d", 0.815, 0.185, 0.2042], ["O", "3d", 0.8369, 0.1631, 0.7171]], "relaxed_in": "r²SCAN", "starting_structure": "a calculated one from the Materials Project"}, "ground_state": {"method": "r²SCAN", "program": "dft", "energy_above_hull_meV_per_atom": 9, "magnetic_order": "none"}, "notes_on_the_results": {"notes": ["ε∞ is 2.92 and ε₀ is 8.08, and 1/ε∞ − 1/ε₀, as a mean over directions, is 0.219. The longitudinal polar modes that screen most lie between 76 and 106 meV.", "Electrons, at Γ: the conductivity mass is 0.42, and α uses ⟨√m⟩² = 0.42. Summed over the polar modes, α is 1.68, and with a mean phonon of 99 meV the length √(ħ/2mω) is 9.6 Å. The polaron is bound by 170 meV, and its mass is 0.57.", "Holes, at a point near k = (0, 0.14, 0.44): the conductivity mass is 12, and α uses ⟨√m⟩² = 21. Summed over the polar modes, α is 11.91, and with a mean phonon of 99 meV the length √(ħ/2mω) is 1.3 Å. The polaron is bound by 1770 meV, and its mass is 19000. With the band's anisotropy, the coupling is taken to add to the polaron's mass as α = 17.34 would in a round band. By direction and band, the masses run from about 7.0 to 220 or more, so one mass stands for them only roughly. The polaron's binding and mass count as no value, since so strongly coupled a carrier may well trap itself and hop, which a large polaron's model doesn't describe.", "The remaining notes are on the crystal's structure and ground state.", "The crystal lies 9 meV per atom above another structure of this formula, a measured one (COD 9005807) in space group Fd-3m."]}, "run_times": {"this_property": ["r²SCAN DFPT Γ-point phonons, permittivity and Born charges with their ground state (42 atoms, 36 k-points, further k-points of its own for the field's response): 90 s on 16 vCPUs (AMD EPYC).", "r²SCAN single point with band energies, 2 runs (42 atoms, 36 k-points): 27 s (bands at 56 k-points) and 50 s (bands at 197 k-points) on 16 vCPUs.", "r²SCAN single point with band energies (42 atoms, 36 k-points, bands at 1 k-point): 20 s on 4 vCPUs (Intel Xeon).", "Together these used 46 vCPU-minutes."]}}